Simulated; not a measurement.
{"fragment": "Al(CH3CH(CH2)CH3)3", "formula": "AlC12H27", "abbreviations": {"CH3CH(CH2)CH3": "isobutyl, C4H9"}, "face": "RhAl(110)", "about": "Part of a network of reactions for the thermal atomic layer deposition of RhAl on itself. The slab was cut from the crystal at rev-vdW-DF2's lattice (a = 2.990 Å), and is 6.4 Å thick, with its lowest 50% of atoms held and Al and Rh outermost. In rev-vdW-DF2 it had the lowest surface energy of 8 endings of 5 low-index faces that aren't polar, each in its smallest cell, at chemical potentials midway between those of the film's equilibria with its two neighbouring solids. In rev-vdW-DF2's tests of this slab with Cl, CO and an adatom, a finer k-mesh than the energies' moved an energy of adsorption by up to 0.04 eV (2.3%), a wider cell (where the site was the same) by 0.009 eV (0.5%), and more held layers by 0.06 eV (3.7%), where the percentages are of those energies' mean size.", "method": "Plane-wave PAW DFT. rev-vdW-DF2 made the structures and vibrations, from starts that learned potentials proposed, and r²SCAN+rVV10, optB88-vdW and RPBE are single points on those structures. optB88-vdW is close kin to rev-vdW-DF2, so their agreement shows little, and RPBE has no dispersion, so it binds large fragments too weakly. A star marks what is adsorbed. Each fragment is alone in its cell on a clean face, where a film that grows is crowded and rough. Energies are electronic, with no zero-point energy unless they say so. The slab is Al56Rh56, with its lowest 56 atoms held, in a cell of 1.77 nm² by 25 Å, with a dipole correction. Its k-mesh is 2×2 shifted for structures and 2×2 shifted for energies, which are extrapolated from a Gaussian smearing of 0.2 eV. Each energy had a search for lower electronic states. rev-vdW-DF2's also tested for a magnet, and the other methods have spin only where it found one. Free molecules and solids were relaxed in rev-vdW-DF2 too, in cells and meshes of their own, and each method has one cutoff for them and the slab. Atoms count as bonded within 1.22 times the sum of their covalent radii plus 0.1 Å, and hollows of different stacking aren't told apart. Wavenumbers are with the slab held still, so by the reduced mass the stretch of a bond to one of its atoms is too low, by up to about half where that atom is much the lighter.", "search": "The learned potential PET-MAD relaxed 112 starts, which were made by bringing the free molecule down onto the face, and as that could put its centre on the slab, 72 more that were docked. It then tried 96 changes to the lowest. Another learned potential relaxed 144 more starts. DFT relaxed 5 of the proposed structures.", "known_errors": ["Against 9 binding energies of H, O and small molecules on Ru, Rh and Ir, derived from measurements, the mean absolute error was 0.33 eV (29% of the mean size) in rev-vdW-DF2, 0.49 (43%) in r²SCAN+rVV10, 0.33 (29%) in optB88-vdW and 0.29 (25%) in RPBE. In rev-vdW-DF2, all of them were too strong. RPBE's error is mostly that of NH₃ and two alkanes, which it binds too weakly or not at all. In rev-vdW-DF2, 7 differences between them of over 0.2 eV (0.61 on average) were 25% off, and 100% had the right sign. So rev-vdW-DF2 missed our pass mark (0.2 eV and 25%, with differences under 50% off and 85% right in sign). Trends between faces are barely tested. No measured case had a halogen, a precursor or a large ligand, or was on Mo or a compound.", "In all 26 whole reactions that were checked against tabulated enthalpies (of metal halides, carbonyls and RuO₄), all four methods put the way from the gaseous precursor to the film too far uphill, by a mean 1.6 to 1.9 eV a molecule (47% to 57% of the mean size). Their spread doesn't show this error, and how it's shared among the steps is unknown.", "A random 75 early fragments were searched again, about three times as hard and from another seed. In rev-vdW-DF2 that found a state over 0.1 eV lower (3% of a mean formation energy) in 6 of them, by at most 0.8 eV. The larger ones among them had had about 50 to 65 starts on PET-MAD, where later ones have 112."], "adsorption_energy_eV": {"reaction": "Al(CH3CH(CH2)CH3)3(g) → Al(CH3CH(CH2)CH3)3*", "rev-vdW-DF2": -1.73, "r²SCAN+rVV10": -2.06, "optB88-vdW": -1.77, "RPBE": 0.54, "range": "2.60 eV, 170% of their mean size (0.33 eV without RPBE)", "signs": "differ, but only by RPBE's"}, "formation_energy_eV": {"reaction": "Al(solid) + 12 CH4(g) → Al(CH3CH(CH2)CH3)3* + 10.5 H2(g)", "rev-vdW-DF2": 6.08, "r²SCAN+rVV10": 6.71, "optB88-vdW": 5.81, "RPBE": 10.19, "range": "4.38 eV, 61% of their mean size (0.90 eV without RPBE)", "signs": "agree"}, "desorption": {"about": "Whole, by detailed balance with an ideal gas, assuming that every collision sticks with no barrier, on 15 sites a nm². It may react sooner. The adsorbate's atoms vibrate harmonically on a rigid slab, with imaginary modes and those under 50 cm⁻¹ raised to that, which understates the entropy of what is loosely bound.", "°C": [200, 300, 400], "rev-vdW-DF2_zero_point_change_on_adsorbing_eV": -0.1, "free_energy_of_adsorption_at_10_Pa_eV": {"rev-vdW-DF2": [-0.31, 0.0, 0.31], "r²SCAN+rVV10": [-0.64, -0.33, -0.02], "optB88-vdW": [-0.35, -0.04, 0.27]}, "log10_rate_constant_per_s": {"rev-vdW-DF2": [0.5, 3.8, 6.0], "r²SCAN+rVV10": [-3.0, 0.9, 3.5], "optB88-vdW": [0.0, 3.4, 5.7], "range": [3.5, 2.9, 2.5]}, "unbound_at_this_structure_or_too_weakly_bound_for_a_rate_in": ["RPBE"]}, "in_rev-vdW-DF2": {"bonded": "Al to 1 Al and 2 Rh; H to 1 Rh (×2); C to 1 Rh", "bonds_to_the_slab_Å": {"Al1–Rh(s)": [2.74, 2.84], "Al1–Al(s)": [2.82], "H6–Rh(s)": [1.99], "C28–Rh(s)": [2.52], "H30–Rh(s)": [1.94]}, "own_bonds_Å": {"Al1–C2": 2.06, "C2–C5": 1.52, "C5–H6": 1.15, "C5–C7": 1.52, "C5–C11": 1.53, "Al1–C15": 2.03, "C15–C18": 1.54, "C18–C20": 1.53, "C18–C24": 1.53, "Al1–C28": 2.04, "C28–H30": 1.15, "C28–C31": 1.55, "C31–C33": 1.53, "C31–C37": 1.53}, "bader_charge_e": 0.02, "bader_charges_e": {"Al1": 2.13, "C2": -0.66, "C5": 0.07, "C7": 0.02, "C11": 0.02, "C15": -0.64, "C18": 0.08, "C20": 0.03, "C24": 0.02, "C28": -0.67, "C31": 0.09, "C33": 0.03, "C37": 0.01}, "work_function_eV": {"clean": 5.02, "with_it": 4.54}, "d_band_centre_of_the_bonded_atoms_when_clean_eV": -1.62, "largest_move_of_a_slab_atom_Å": 0.15, "wavenumbers_cm-1": "32 38 51 54 68 71 83 88 96 109 114 116 126 155 174 187 217 221 233 249 252 254 277 282 304 338 351 364 377 393 414 421 429 481 537 552 582 600 632 806 807 810 872 888 890 913 927 931 932 936 939 962 988 1002 1038 1047 1051 1107 1121 1124 1133 1145 1153 1159 1176 1187 1205 1239 1274 1286 1291 1302 1323 1340 1341 1346 1355 1361 1363 1369 1380 1385 1419 1421 1422 1426 1431 1439 1439 1444 1444 1446 1452 2317 2325 2692 2777 2841 2860 2888 2899 2909 2915 2916 2921 2930 2932 2938 2947 2970 2973 2980 2984 2989 2991 2995 2995 3000 3008 3019", "poses_and_their_eV_above_it_on_the_structures_mesh": [["Al to 1 Al and 2 Rh; H to 1 Rh (×2); C to 1 Rh", 0.0], ["Al to 1 Rh; H to 1 Rh (×2)", 0.12]], "structure_Å": "Al1 0.00 0.00 2.23; C2 1.08 -1.64 2.86; H3 0.78 -1.52 3.93; H4 0.61 -2.59 2.55; C5 2.59 -1.82 2.87; H6 2.93 -1.95 1.77; C7 3.35 -0.60 3.40; H8 3.08 -0.42 4.45; H9 3.10 0.31 2.83; H10 4.44 -0.75 3.34; C11 3.03 -3.10 3.57; H12 2.77 -3.05 4.65; H13 2.52 -3.98 3.15; H14 4.12 -3.26 3.49; C15 0.56 1.68 3.22; H16 0.89 1.27 4.19; H17 1.49 2.08 2.76; C18 -0.43 2.83 3.46; H19 -1.06 2.98 2.55; C20 -1.38 2.54 4.63; H21 -0.81 2.46 5.57; H22 -2.11 3.35 4.75; H23 -1.93 1.60 4.50; C24 0.30 4.16 3.70; H25 0.96 4.42 2.86; H26 0.94 4.08 4.60; H27 -0.41 4.99 3.85; C28 -1.96 -0.51 2.47; H29 -2.43 0.40 2.90; H30 -2.69 -0.65 1.59; C31 -2.28 -1.75 3.35; H32 -1.61 -2.58 3.05; C33 -2.03 -1.44 4.83; H34 -1.01 -1.06 5.01; H35 -2.73 -0.67 5.18; H36 -2.17 -2.34 5.45; C37 -3.72 -2.22 3.17; H38 -3.93 -3.14 3.74; H39 -4.44 -1.44 3.47; H40 -3.93 -2.47 2.09; Al(s) 0.84 -1.46 -0.03; Rh(s) -1.62 -0.59 -0.02; Rh(s) 0.81 1.14 -0.11; Rh(s) 3.28 -2.30 -0.16"}, "doubts": ["Some of these results are doubtful; see the notes after them."], "notes_on_the_results": {"doubts": ["In DFT 3 of its 5 starts didn't stay whole, and the lowest of those became Al(CH3CH(CH2)CH3)2* + CH3CH(CH2)CH3*, so this minimum may be a high and short-lived one, whose energy is no guide to how strongly the face binds it."]}, "run_times": ["a search for a fragment's poses with the learned potential PET-MAD (152 atoms): 2,485 s on 16 vCPUs (Intel Xeon).", "relaxations with a learned potential, and not DFT (152 atoms): 54 s on one shared H100.", "rev-vdW-DF2 relaxation of a slab, 6 runs (112 to 152 atoms): 67 to 2,016 s each on 16 vCPUs (AMD EPYC, Intel Xeon).", "rev-vdW-DF2 single point on a slab, with a search for lower electronic states, 3 runs (112 to 152 atoms): 44 to 496 s each on 16 vCPUs (AMD EPYC).", "r²SCAN+rVV10 single point on a slab, with a search for lower electronic states, 2 runs (112 to 152 atoms): 207 to 409 s each on 16 vCPUs (AMD EPYC, Intel Xeon).", "optB88-vdW single point on a slab, with a search for lower electronic states, 2 runs (112 to 152 atoms): 48 to 58 s each on 16 vCPUs (AMD EPYC).", "RPBE single point on a slab, with a search for lower electronic states, 2 runs (112 to 152 atoms): 45 to 57 s each on 16 vCPUs (AMD EPYC, Intel Xeon).", "rev-vdW-DF2 force constants of an adsorbate by finite differences in the DFT code, 7 runs (152 atoms): 841 to 3,020 s each on 16 vCPUs (AMD EPYC, Intel Xeon)."]}